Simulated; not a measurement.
{"material": "amorphous Hf₅₂Sc₄₈ oxynitride with 50% N", "nominal_atomic_percent": {"Hf": 21.59, "N": 29.24, "O": 29.24, "Sc": 19.93}, "how_its_cells_were_made": "The learned potential PET-MAD-S 1.6 cooled 6 melts of about 100 atoms (starting temperature 4300 to 4500 K) at 96 to 290 K/ps, with its pressure corrected to DFT's, to 45% of their starting temperature, and then to 300 K in a few ps. VASP, in r²SCAN+rVV10 without spin, then relaxed each glass's atoms and volume at 0 K. Springs kept the hot anions from pairing. So fast a quench leaves more disorder than a real glass has, and the composition may really crystallise or unmix.", "cell": "Number 4 of 6. One cell's values scatter about the glass's.", "atoms_in_the_cell": {"Hf": 22, "N": 30, "O": 29, "Sc": 20}, "structure": {"method": "A learned potential's quench, last relaxed in r²SCAN+rVV10 by our DFT code.", "cubic_cell_side_angstrom": 10.878, "positions_angstrom": {"Hf": [[9.98, 10.64, 8.37], [9.48, 0.27, 2.17], [3.92, 9.79, 4.74], [10.36, 6.55, 2.49], [4.89, 3.29, 7.69], [7.42, 8.64, 8.7], [6.61, 0.57, 3.36], [2.63, 4.37, 1.96], [10.35, 1.27, 5.02], [9.71, 8.46, 10.84], [1.55, 10.29, 10.55], [7.56, 5.56, 7.96], [1.94, 3.65, 5.14], [1.77, 8.86, 7.84], [1.17, 9.11, 2.94], [3.95, 6.66, 3.1], [8.95, 3.37, 2.3], [8.31, 3.07, 9.63], [10.67, 3.04, 7.54], [6.98, 8.22, 2.32], [6.89, 7.34, 5.61], [9.7, 8.81, 5.47]], "N": [[1.29, 0.07, 8.59], [1.03, 6.07, 9.45], [2.49, 2.82, 3.31], [0.26, 8.79, 9.43], [6.63, 2.78, 3.9], [2.82, 8.18, 3.9], [9.29, 3.85, 0.36], [1.08, 2.0, 6.03], [9.4, 4.54, 8.25], [6.3, 7.15, 7.66], [6.72, 4.63, 9.56], [7.13, 4.91, 5.91], [3.46, 6.26, 1.18], [0.73, 5.03, 6.28], [5.5, 8.88, 5.66], [0.1, 10.76, 0.97], [3.87, 4.55, 8.95], [6.11, 7.42, 0.49], [3.71, 3.33, 6.05], [8.69, 7.27, 1.55], [4.01, 1.73, 8.6], [0.46, 8.04, 1.34], [9.54, 1.71, 8.64], [8.7, 7.05, 9.51], [10.37, 1.98, 2.97], [5.7, 9.72, 8.5], [0.05, 7.64, 4.1], [9.45, 2.94, 5.73], [8.27, 9.46, 7.1], [3.0, 9.94, 6.56]], "O": [[0.34, 7.98, 6.73], [7.86, 1.67, 1.94], [4.59, 4.61, 3.26], [7.07, 4.51, 1.75], [8.91, 6.86, 6.4], [10.43, 10.56, 6.34], [0.78, 5.37, 1.45], [2.43, 10.8, 3.14], [5.99, 6.87, 3.67], [9.24, 5.02, 3.51], [5.11, 0.67, 4.91], [10.35, 10.21, 3.79], [7.78, 10.06, 2.21], [6.77, 2.02, 10.4], [8.07, 8.34, 4.29], [3.21, 8.29, 9.22], [2.83, 7.05, 6.95], [5.22, 10.58, 0.14], [6.48, 1.79, 7.41], [8.63, 9.91, 9.92], [2.32, 5.52, 3.85], [5.01, 1.48, 2.32], [1.55, 3.17, 0.68], [7.89, 0.58, 4.98], [4.23, 3.63, 0.64], [2.68, 0.94, 0.42], [2.92, 9.14, 0.77], [1.33, 3.39, 8.86], [5.32, 9.69, 2.9]], "Sc": [[6.05, 2.81, 1.22], [2.22, 5.28, 8.0], [1.43, 1.57, 2.06], [4.83, 5.34, 10.52], [2.93, 2.74, 10.04], [3.97, 10.74, 1.67], [0.29, 4.4, 10.5], [6.56, 10.6, 6.47], [1.89, 7.19, 0.11], [2.54, 0.98, 7.23], [9.51, 5.03, 5.56], [7.46, 2.65, 5.77], [10.35, 6.69, 8.23], [4.75, 8.77, 10.49], [5.66, 0.71, 9.34], [7.71, 5.98, 0.25], [4.5, 2.58, 4.09], [6.54, 4.79, 3.74], [4.57, 8.27, 7.43], [1.59, 6.87, 5.29]]}}, "density": {"method": "The volume that VASP's r²SCAN+rVV10 gave after the learned potential's quench.", "known_error": "It was 4% from the measured density (root mean square) in 45 oxide glasses and dense films.", "g_per_cm3": 7.37}, "thermal_conductivity": {"method": "Calculated by the harmonic theory of Allen and Feldman, in r²SCAN+rVV10 without spin, by our plane-wave PAW DFT code. That relaxed the cell's atoms again at its volume, to 0.003 eV/Å, and found its force constants by perturbation theory, at 500 eV and Γ. They were interpolated to 4×4×4 wavevectors, with the long-ranged forces of the Born charges. A mode's diffusivity sums its couplings to the others by the heat flux, and we gave that sum's delta function a Gaussian's standard deviation of 1.1 meV, which is four spacings of the lower half of the modes. The modes have Bose–Einstein statistics, and the structure is frozen at every temperature. Anharmonicity, the long free paths of sound waves, any electrons' heat and a film's interfaces are left out.", "known_error": "It usually reads low, and it failed its check on films. For about 55 bulk oxide glasses at room temperature, it gave a median 0.8 of the measured value, and 0.65 to 1.1 for eight in ten. About a quarter of those were measured as diffusivities, which we multiplied by our own heat capacities. For 19 oxide and nitride films the median was 0.8 too, but that range was 0.5 to 1.6, and it predicted the changes between one laboratory's films no better than assuming none. In–Zn and In–Ga–Zn oxides read 0.45 to 0.75, and no oxide of Hf or Zr could be checked. Other temperatures are nearly unchecked, and the cold values can be much lower still, as Si₃N₄'s was at 100 K.", "cautions": ["Some of these results are doubtful; see the notes after them."], "at_300_k_w_per_m_k": 0.846, "along_x_y_and_z_at_300_k_w_per_m_k": [0.839, 0.838, 0.861], "by_temperature_w_per_m_k": {"100 K": 0.4, "150 K": 0.564, "200 K": 0.69, "250 K": 0.781, "300 K": 0.846, "400 K": 0.927, "500 K": 0.973, "600 K": 1.0}, "notes_on_the_results": {"cautions": ["In this cell, the Bragg reflections are near or over our limit for a glass, so there may be some crystalline order."]}}, "dielectric_response": {"method": "Perturbation theory in r²SCAN+rVV10 by our DFT code, on a shifted 2×2×2 mesh, with the ions' part from the harmonic modes at Γ. One soft mode can dominate that part in a cell.", "known_error": "These weren't themselves checked against measurements. In 356 oxide cells both constants were a median 2% above those of a method in VASP, whose static constant erred by about 25% against measured oxides. That one was 1.6 to 1.8 times too high for five of nine films with much La or Zr, and only 0.4 to 0.6 of the four highest measured constants, those of Nb₂O₅, SrTa₂O₆, LaLuO₃ and a bismuth borate.", "electronic_dielectric_constant": 5.97, "static_dielectric_constant": 25.8, "mean_born_charges_e": {"Hf": 4.68, "N": -3.28, "O": -2.7, "Sc": 3.69}}, "notes_on_the_results": {"remarks": ["3 of the 6 melts showed Bragg peaks at first, and ended amorphous only when cooled again, faster."]}, "run_times": ["r²SCAN+rVV10 relaxation, perturbation theory with a field and Allen–Feldman sums in our DFT code (101 atoms): 731 s on 16 vCPUs (AMD EPYC)."]}